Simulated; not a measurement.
{"formula": "Zr2Ru5AlB2", "space_group": "P4/mbm", "property": "optical response and colour of a metal", "method": {"name": "r²SCAN", "program": "dft", "known_error": "In our tests on 21 metals, its reflectance near 633 nm missed the measured one by 4 percentage points in the median, but by 19 to 28 in copper, TiN and AuAl₂, and in an earlier test by 38 in VN."}, "notes": ["The spectrum is that of independent particles, without local fields or spin–orbit coupling. The free electrons' damping isn't calculated, but taken as 0.1 eV. The transitions between bands are smeared by 0.1 eV, and their lifetimes, which would smooth peaks and dips, are left out.", "A reflectance is a flat surface's at normal incidence, and the colour is that of its mirror reflection in daylight. They and ε are means over polarisations. The film is free-standing and has that mean ε, and the sunlight is AM1.5G. The sphere is far smaller than the wavelength, and a value for a range is a mean over photon energy. The dip is the lowest clear local minimum from 390 to 750 nm, and its place is only rough.", "The lowest plasmon is taken as the first energy at which ε₁ rises through zero with an ε₂ under 2, or under 5 if that zero is sharp. The strongest peak of energy loss can lie far higher. Over 8 eV ε₁ often grazes zero, so the plasmon can be many eV wide, and another zero could have counted. Its energy hasn't been tested against measurement."], "values": {"unscreened_plasma_energy_of_free_electrons_eV": 3.54, "least_unscreened_plasma_energy_over_polarisations_eV": 2.62, "polarisation_of_plasmon_and_onset": "along c", "lowest_plasmon_eV": 22.19, "interband_onset_eV": null, "reflectance_percent": {"450 nm": 49, "550 nm": 46, "633 nm": 46, "650 nm": 45}, "permittivity_at_633_nm": {"ε1": 11, "ε2": 17}, "dip_in_reflectance": {"wavelength_nm": 740, "reflectance_percent": 44}, "interband_ε2": {"0.5 eV": 59, "0.75 eV": 42, "1 eV": 30, "1.25 eV": 21, "1.5 eV": 17, "2 eV": 17, "3 eV": 20, "5 eV": 12}, "colour_CIELAB": {"L*": 74, "a*": 0, "b*": -2, "C*": 2}, "sunlight_absorbed_by_an_opaque_piece_percent": 48, "daylight_through_a_10_nm_film_percent": 24, "width_of_hyperbolic_range_eV": 0.0, "absorption_of_a_small_sphere_in_water_um2_per_um3": {"400 to 700 nm": 9.1, "700 to 1350 nm": 6.3}, "mean_interband_ε2_from_800_to_2500_nm": 32}, "structure": {"cell": {"a": 9.322, "c": 3.063}, "sites": [["Zr", "4g", 0.1754, 0.6754, 0], ["Ru", "2c", 0, 0.5, 0.5], ["Ru", "8j", 0.0705, 0.2154, 0.5], ["Al", "2a", 0, 0, 0], ["B", "4g", 0.3755, 0.8755, 0]], "relaxed_in": "r²SCAN", "starting_structure": "a calculated one from the Alexandria database"}, "ground_state": {"method": "r²SCAN", "program": "dft", "energy_above_hull_meV_per_atom": 0, "magnetic_order": "none"}, "notes_on_the_results": {"notes": ["The free electrons' plasma energy is 3.54 eV (2.6 across c and 4.9 along c). The plasmon is given for light polarised along c, where the crystal conducts best. That polarisation's ε₁ first rises through zero at 1.12 eV, but with an ε₂ of 14 that is too damped to count as a plasmon. The lowest zero that is sharp, or has little loss, is the plasmon at 22.19 eV.", "Up to 8 eV, the mean ε₂ of the transitions between bands has a local peak of 24 at 3.3 eV. For light polarised along c, the ε₂ of the transitions between bands is already over 1 at 0.3 eV, the lowest energy that is looked at, so no onset is given. A clear window, in which it stays under 1 just above the plasmon, is looked for only where the plasmon lies under 5 eV.", "At 633 nm, depending on the polarisation, it reflects 48% across c and 40% along c, a contrast of 8 points.", "The absorption of a small sphere of it in water has no strong, clear peak between 0.5 and 5 eV, but rises to 42 μm² per μm³ by 5 eV. The sphere's plasmon needs ε₁ near −3.5 and a small ε₂.", "From 3.46 eV to 4.18 eV, ε₁ is negative for one polarisation and positive for another, and that is the widest of several such stretches. But to count as hyperbolic it has to be larger in size than ε₂ in both, and no such range is 0.05 eV wide. Within that stretch it comes nearest at 3.61 eV, where ε is 1.8 + 19i across c and −2.2 + 23i along c."]}, "run_times": {"this_property": ["r²SCAN single point with independent-particle optics (20 atoms, 224 k-points, 112-point k-mesh for the optics, 270 bands, k·p interpolation between the k-points): 4.2 min on 4 vCPUs (Intel Xeon)."]}}